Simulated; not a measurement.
{"series": "N replaced by 3 F, on bare tetragonal W₂N(001), of the β-Mo₂N type", "what_changes": "the coverage", "about": "These values are gathered from the members' own records, and the series may have further members that aren't given here. A pair of members is compared in the methods that have both. The methods disagree on it if two put it in opposite orders, each by more than any stated margin, and it's otherwise too close to tell if one is within that margin. Signs are counted likewise. A percentage is null where the mean size is within the margin. Agreement between methods doesn't show that they're right.", "quantities": [{"quantity": "the mean energy of N(surface) + 3 HF(g) → 3 F(surface) + NH₃(g), in eV"}, {"quantity": "the change of the work function, in eV", "methods_and_checks": [{"for": ["0.7 per nm², or 1/8 for each (1×1) cell of the unreconstructed face", "5.5 per nm², or 1 for each (1×1) cell of the unreconstructed face", "8.2 per nm², or 3/2 for each (1×1) cell of the unreconstructed face"], "about": "r²SCAN+rVV10, on the lowest structures that a search on learned potentials and DFT's relaxations found. A mean or a change counts from the starting surface. RPBE and rev-vdW-DF2 are single points on the r²SCAN+rVV10 structures and lattice, and of those only rev-vdW-DF2 has dispersion. The cell keeps the untreated lattice, so a modified layer can be strained. Energies have no zero-point, thermal or spin–orbit terms, and none is a barrier. These values haven't been checked against measurements. A rebuilt layer's shift of levels depends on the structure that its search ended in, which all the methods share. In 76 such layers a second search moved it by a mean 22% (0.24 eV) in r²SCAN+rVV10, and by up to 2 eV, with a change of sign. It moved 78 plain overlayers' shifts by a mean 4%, and seven of those by 0.05 to 0.5 eV."}, {"for": ["2.7 per nm², or 1/2 for each (1×1) cell of the unreconstructed face"], "about": "r²SCAN+rVV10, on the lowest structures that a search on learned potentials and DFT's relaxations found. A mean or a change counts from the starting surface. RPBE and rev-vdW-DF2 are single points on the r²SCAN+rVV10 structures and lattice, and of those only rev-vdW-DF2 has dispersion. The cell keeps the untreated lattice, so a modified layer can be strained. Energies have no zero-point, thermal or spin–orbit terms, and none is a barrier. These values haven't been checked against measurements. "}], "members": [{"member": "0.7 per nm², or 1/8 for each (1×1) cell of the unreconstructed face", "note": "Its own record lists a doubt.", "RPBE": 0.57, "rev-vdW-DF2": 0.57}, {"member": "2.7 per nm², or 1/2 for each (1×1) cell of the unreconstructed face", "note": "Its own record lists a doubt.", "RPBE": 2.56, "rev-vdW-DF2": 2.45}, {"member": "5.5 per nm², or 1 for each (1×1) cell of the unreconstructed face", "note": "Its own record lists a doubt.", "r²SCAN+rVV10": 2.54, "RPBE": 2.3, "rev-vdW-DF2": 2.23}, {"member": "8.2 per nm², or 3/2 for each (1×1) cell of the unreconstructed face", "note": "Its own record lists a doubt.", "r²SCAN+rVV10": 2.03, "RPBE": 1.72, "rev-vdW-DF2": 1.52}]}, {"quantity": "the energy to take off WF(g), in eV", "methods_and_checks": ["r²SCAN+rVV10. Each value is one local removal from the lowest structure that a search found, with ligands from within 5 Å. What stays behind was only relaxed, so a value is an upper bound, and can jump by several eV between members with the atom that was within reach and how well its hole heals. All the methods share those structures, so their agreement doesn't make such a jump a trend in etching. None has been checked against a measurement. RPBE and rev-vdW-DF2 are single points on the r²SCAN+rVV10 structures and lattice, and of those only rev-vdW-DF2 has dispersion. The cell keeps the untreated lattice, so a modified layer can be strained. Energies have no zero-point, thermal or spin–orbit terms, and none is a barrier."], "members": [{"member": "0.7 per nm², or 1/8 for each (1×1) cell of the unreconstructed face", "note": "Bonds cut: 4 W–N. It had 1 of its 1 ligand already. Its own record lists a doubt.", "RPBE": 6.18, "rev-vdW-DF2": 7.65}, {"member": "2.7 per nm², or 1/2 for each (1×1) cell of the unreconstructed face", "note": "Bonds cut: 3 W–N. It had 1 of its 1 ligand already. Its own record lists a doubt.", "RPBE": 6.39, "rev-vdW-DF2": 8.0}, {"member": "5.5 per nm², or 1 for each (1×1) cell of the unreconstructed face", "note": "Bonds cut: 1 W–N, 1 W–W and 2 W–F. It had 1 of its 1 ligand already. Its own record lists a doubt.", "r²SCAN+rVV10": 8.31, "RPBE": 6.42, "rev-vdW-DF2": 8.31}]}, {"quantity": "the energy to take off WF₆(g), in eV", "methods_and_checks": ["r²SCAN+rVV10. Each value is one local removal from the lowest structure that a search found, with ligands from within 5 Å. What stays behind was only relaxed, so a value is an upper bound, and can jump by several eV between members with the atom that was within reach and how well its hole heals. All the methods share those structures, so their agreement doesn't make such a jump a trend in etching. None has been checked against a measurement. RPBE and rev-vdW-DF2 are single points on the r²SCAN+rVV10 structures and lattice, and of those only rev-vdW-DF2 has dispersion. The cell keeps the untreated lattice, so a modified layer can be strained. Energies have no zero-point, thermal or spin–orbit terms, and none is a barrier."], "members": [{"member": "2.7 per nm², or 1/2 for each (1×1) cell of the unreconstructed face", "note": "Bonds cut: 2 W–W, 2 W–N and 5 W–F. It had 1 of its 6 ligands, and took 5 from other atoms. Its own record lists a doubt.", "RPBE": 5.19, "rev-vdW-DF2": 6.87}, {"member": "5.5 per nm², or 1 for each (1×1) cell of the unreconstructed face", "note": "Bonds cut: 8 W–F, 1 W–N and 1 W–W. It had 3 of its 6 ligands, and took 3 from other atoms. Its own record lists a doubt.", "r²SCAN+rVV10": 4.0, "RPBE": 0.03, "rev-vdW-DF2": 2.81}, {"member": "8.2 per nm², or 3/2 for each (1×1) cell of the unreconstructed face", "note": "Bonds cut: 1 W–F. It had 6 of its 6 ligands already. Its own record lists a doubt.", "r²SCAN+rVV10": 1.1, "RPBE": -0.49, "rev-vdW-DF2": 0.69}]}, {"quantity": "the energy to take off NF₃(g), in eV", "methods_and_checks": ["r²SCAN+rVV10. Each value is one local removal from the lowest structure that a search found, with ligands from within 5 Å. What stays behind was only relaxed, so a value is an upper bound, and can jump by several eV between members with the atom that was within reach and how well its hole heals. All the methods share those structures, so their agreement doesn't make such a jump a trend in etching. None has been checked against a measurement. RPBE and rev-vdW-DF2 are single points on the r²SCAN+rVV10 structures and lattice, and of those only rev-vdW-DF2 has dispersion. The cell keeps the untreated lattice, so a modified layer can be strained. Energies have no zero-point, thermal or spin–orbit terms, and none is a barrier."], "members": [{"member": "2.7 per nm², or 1/2 for each (1×1) cell of the unreconstructed face", "note": "Bonds cut: 5 W–N and 3 W–F. It had none of its 3 ligands, and took 3 from other atoms. Its own record lists a doubt.", "RPBE": 13.19, "rev-vdW-DF2": 14.42}, {"member": "5.5 per nm², or 1 for each (1×1) cell of the unreconstructed face", "note": "Bonds cut: 4 W–N and 6 W–F. It had none of its 3 ligands, and took 3 from other atoms. Its own record lists a doubt.", "r²SCAN+rVV10": 11.58, "RPBE": 8.19, "rev-vdW-DF2": 10.37}, {"member": "8.2 per nm², or 3/2 for each (1×1) cell of the unreconstructed face", "note": "Bonds cut: 3 W–F and 4 W–N. It had none of its 3 ligands, and took 3 from other atoms. Its own record lists a doubt.", "r²SCAN+rVV10": 11.9, "RPBE": 10.77, "rev-vdW-DF2": 11.45}]}]}